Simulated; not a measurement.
{"formula": "Co2VSn", "space_group": "Fm-3m", "property": "magnetocrystalline anisotropy and orbital moments", "method": {"name": "r²SCAN with spin–orbit coupling, by second variation with a local stand-in for r²SCAN's exchange–correlation kernel in the spins' response", "program": "dft", "known_error": "We haven't tested its orbital moments against measurements."}, "notes": ["Orbital moments are means over a site's atoms, within atomic spheres, in second variation, and positive where parallel to the atom's spin.", "The finest k-mesh has 729 points, with 43 empty bands and a smearing of 0.1 eV.", "The remaining notes are on the crystal's structure and ground state.", "r²SCAN can give a metal moments that are too large, or that the real one lacks, and can choose the wrong order."], "values": {"anisotropy_constant_MJ_per_m3": null, "spin_magnetisation_T": 0.66, "orbital_moments_μB": {"spins along a": {"Co": 0.032, "V": -0.002}}}, "measured": ["Measured: saturation moment per atom 0.302 μB (L2_1 Heusler).", "Measured: saturation moment per atom 0.3 μB (L2_1)."], "structure": {"cell": {"a": 5.975}, "sites": [["Co", "8c", 0.25, 0.25, 0.25], ["V", "4a", 0, 0, 0], ["Sn", "4b", 0.5, 0.5, 0.5]], "relaxed_in": "r²SCAN", "starting_structure": "a measured one from the Crystallography Open Database"}, "ground_state": {"method": "r²SCAN", "program": "dft", "energy_above_hull_meV_per_atom": 0, "magnetic_order": "ferromagnetic"}, "notes_on_the_results": {"notes": ["Spin–orbit coupling is added to the collinear state by second variation. In r²SCAN the spin moments within atomic spheres are Co 1.20, V 0.77 μB.", "The crystal and its order are cubic, so to second order in the coupling no direction is favoured. The fourth-order constant that is left isn't calculated. In a metal it is usually some hundredths of a MJ/m³, but can be much more where an atom has a large orbital moment."]}, "run_times": {"this_property": ["r²SCAN single point with force-theorem magnetic anisotropy (4 atoms, 9×9×9 k-mesh, spin-polarised): 13 s on 4 vCPUs (AMD EPYC)."]}}